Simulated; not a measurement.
{"formula": "Ba(AsF6)F", "space_group": "P-1", "property": "Seebeck coefficient against doping and temperature", "of": {"carriers": "holes"}, "method": {"name": "Boltzmann equation at a constant relaxation time, on r²SCAN's bands with spin–orbit coupling", "program": "The DFT code and BoltzTraP2 26.3.1", "known_error": "In our only tests with gaps over 1 eV in r²SCAN, on three oxides and TiCoSb, whose gaps reach 2.2 eV, it fell short of all 14 measured coefficients, typically by a third."}, "notes": ["BoltzTraP2 interpolated the bands from 257 k-points that symmetry leaves distinct, and misses further points near the edges by about 1 meV.", "Each mass is that of one parabolic band with as many holes and the same conductivity or Seebeck coefficient.", "While one sign of carrier conducts, the coefficient depends on how the relaxation time changes with energy, and not on its length. The second set of values has scattering in proportion to the density of states, which in doped crystals missed measurements by more, nearly always falling short, and sometimes had the wrong sign.", "The highest power factor is sought among the dopings of 10¹⁷ to 10²¹ per cm³ that give the coefficient the carriers' own sign, and leave the Fermi level within 0.5 eV of the gap.", "Doping only moves the Fermi level in the static crystal's bands, which is crude at 10²¹ per cm³. Phonon drag and polarons are left out, and whether the crystal can be so doped or so heated isn't calculated.", "The remaining notes are on the crystal's structure and ground state.", "The gap of a halide in r²SCAN is typically 25 to 35% too narrow, by our tests."], "caution": "Some of these results are doubtful; see the notes after them.", "structure": {"cell": {"a": 4.75, "b": 7.469, "c": 7.633, "alpha": 106.83, "beta": 102.17, "gamma": 90.23}, "sites": [["Ba", "2i", 0.1691, 0.3368, 0.2783], ["As", "2i", 0.3543, 0.1872, 0.7902], ["F", "2i", 0.0882, 0.0642, 0.846], ["F", "2i", 0.1305, 0.1816, 0.5783], ["F", "2i", 0.212, 0.3956, 0.9007], ["F", "2i", 0.2851, 0.5809, 0.5994], ["F", "2i", 0.3776, 0.6884, 0.2565], ["F", "2i", 0.4258, 0.7995, 0.9905], ["F", "2i", 0.4899, 0.977, 0.6895]], "relaxed_in": "r²SCAN", "starting_structure": "a guess, made by putting other elements into another crystal's structure, and relaxing or resizing it with learned potentials"}, "values": {"net_doping_per_cm3": [1e+18, 1e+19, 1e+20, 1e+21], "seebeck_coefficient_microvolt_per_K": {"300 K": [714, 516, 316, 101], "600 K": [737, 538, 339, 128], "900 K": [760, 562, 363, 160]}, "seebeck_coefficient_with_scattering_by_density_of_states_microvolt_per_K": {"300 K": [752, 553, 353, 131], "600 K": [754, 555, 355, 135], "900 K": [757, 559, 359, 147]}, "seebeck_coefficient_by_axis_microvolt_per_K": {"best conducting": {"300 K": [714, 516, 316, 101], "600 K": [737, 538, 338, 127], "900 K": [759, 561, 362, 159]}, "second": {"300 K": [748, 551, 355, 177], "600 K": [973, 775, 578, 383], "900 K": [1028, 830, 631, 420]}, "third": {"300 K": [749, 553, 359, 204], "600 K": [945, 747, 549, 348], "900 K": [964, 766, 566, 355]}}, "conductivity_over_relaxation_time_1e18_per_ohm_m_s": {"300 K": [0.0084, 0.084, 0.83, 8.2], "600 K": [0.0076, 0.076, 0.75, 7.0], "900 K": [0.0062, 0.062, 0.61, 5.5]}, "conductivity_over_relaxation_time_by_axis_1e18_per_ohm_m_s": {"best conducting": {"300 K": [0.025, 0.25, 2.5, 25], "600 K": [0.023, 0.23, 2.3, 21], "900 K": [0.018, 0.18, 1.8, 16]}, "second": {"300 K": [5.7e-06, 5.7e-05, 0.00057, 0.0066], "600 K": [1.4e-05, 0.00015, 0.0015, 0.021], "900 K": [4.1e-05, 0.00041, 0.0042, 0.053]}, "third": {"300 K": [2.4e-06, 2.4e-05, 0.00024, 0.0027], "600 K": [6.1e-06, 6.1e-05, 0.00063, 0.0089], "900 K": [1.4e-05, 0.00014, 0.0014, 0.017]}}, "fermi_level_below_the_valence_band_top_eV": {"300 K": [-0.18, -0.12, -0.05, 0.03], "600 K": [-0.37, -0.25, -0.13, 0.02], "900 K": [-0.58, -0.4, -0.22, -0.02]}, "conductivity_mass_in_electron_masses": {"300 K": [3.4, 3.4, 3.4, 3.4], "600 K": [3.7, 3.7, 3.7, 4.0], "900 K": [4.6, 4.6, 4.6, 5.1]}, "seebeck_mass_in_electron_masses": {"300 K": [5.5, 5.5, 5.4, 3.6], "600 K": [3.3, 3.3, 3.2, 2.4], "900 K": [2.6, 2.6, 2.6, 2.2]}, "highest_power_factor_over_relaxation_time_1e10_W_per_m_K2_s": {"300 K": 12, "600 K": 14, "900 K": 15}, "doping_at_that_power_factor_per_cm3": {"300 K": 4e+20, "600 K": 5e+20, "900 K": 7e+20}, "seebeck_coefficient_at_that_power_factor_microvolt_per_K": {"300 K": 188, "600 K": 194, "900 K": 194}, "gap_of_these_bands_eV": 4.95}, "ground_state": {"method": "r²SCAN", "program": "dft", "energy_above_hull_meV_per_atom": 0, "magnetic_order": "none"}, "notes_on_the_results": {"notes": ["The bands have a gap of 4.95 eV, against a gap of 4.96 eV without spin–orbit coupling.", "Within 0.3 eV of their top, the valence bands have maxima at Γ (one valley) and at a point near k = (0.2, −0.1, 0) (2 valleys, 0.28 eV lower). Here k is in the reciprocal axes of the conventional cell. Valleys with a barrier of under 15 meV between them count as one.", "The values without an axis are for grains of all orientations side by side. In so low a symmetry the axes are the conductivity's principal ones, which are found anew at each doping and temperature. It can conduct under 5% as well along the second and along the third as it does at best, so the coefficient there is of little use."]}, "run_times": {"this_property": ["r²SCAN+SOC single point with band energies, 2 runs (18 atoms, 45 k-points): 33 s (bands at 74 k-points) and 87 s (bands at 215 k-points) on 16 vCPUs (AMD EPYC).", "BoltzTraP2, band interpolation and Boltzmann transport (18 atoms, 8 bands, 257 irreducible k-points): 6 s on 4 vCPUs (AMD EPYC).", "BoltzTraP2, band interpolation and search for valleys (18 atoms, 8 bands, 257 irreducible k-points): 3 s on 4 vCPUs (AMD EPYC).", "Together these used 33 vCPU-minutes."]}}